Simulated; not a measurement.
{"material": "F-43m BN(110) on Im-3m Mo(110)", "what": "A dielectric film's permittivity, and the inverse capacitance of its ideal interface, calculated in r²SCAN+rVV10", "check_against_measurements": "The interface capacitance from this method failed its check against measurements, so it is only an ideal, abrupt interface's and shouldn't be taken for a real device's. On six measured capacitors it did worse than guessing, being about 60 m²/F too low for two of amorphous Al₂O₃, for which sapphire stood in, and from 7 too low to 9 too high for the others. The permittivities were far better than guessing, but also missed the bars that were set beforehand: the static one through a few crystals with soft modes, and the electronic one narrowly.", "cell": {"method": "Both lattices are from r²SCAN+rVV10 in VASP, and the electrode is strained to fit the film. This is the pair's smallest fit, whose faces needn't be those that would grow. The learned potential PET-MAD, with D3's dispersion, relaxed 32 placings and chose the endings and how the two lie. r²SCAN+rVV10 in our DFT code then relaxed the stack to 0.01 eV/Å, within any symmetry that it nearly had, and with the electrode's last 3 Å held where that potential left it. The DFT runs have no spin. It wasn't searched for unstable modes, and nothing tests whether the two would react.", "film": {"bulk_lattice_lengths_A": [3.611, 3.611, 3.611], "atoms": 102, "thickness_between_outer_atoms_A": 20.4, "plane_at_the_interface_before_relaxing": "3 B and 3 N"}, "electrode": {"bulk_lattice_lengths_A": [3.149, 3.149, 3.149], "atoms": 20, "thickness_between_outer_atoms_A": 8.9, "plane_at_the_interface_before_relaxing": "4 Mo", "strain_in_the_plane": "−0.7% and −0.7%"}, "shortest_distance_across": "2.10 Å, from the electrode's Mo to the film's N"}, "definitions": "The permittivity is along the film's normal. For a film of thickness t, 1/C per area is t/(ε ε₀) plus this one interface's inverse capacitance, and a capacitor's other interface adds its own. t counts from where the film would begin if all its atoms had the density of its middle, and each Å by which that plane is moved into the film adds 11.29/ε m²/F. A negative value only means that the film acts thinner than t. The added oxide thickness is the same quantity in Å of SiO₂. The electrode's imperfect screening is included. A small part of that, the Fermi level's rise within its bands, was worked out from its levels outside the program. Here t counts from 1.26 Å above the electrode's highest atom. Our DFT code's own output counts t from the input's dielectric_boundary, midway between the two sides, and lacks that small part, so it prints another value.", "with_relaxed_ions": {"method": "r²SCAN+rVV10, on 6×4 k-points with 0.15 eV of Gaussian smearing. A charged sheet over the film draws in 3×10¹² electrons per cm², and the values come from a straight line through the potential's change in the film. The ions relax in its field, at 0 K, with the film free along its normal and in shear but clamped in its plane. Constant forces cancel those that the first relaxation left.", "program": "Our DFT code (PAW, 500 eV)", "known_error": "The permittivity was a median of 4% from measurements at room temperature, on 39 crystals, but four of the five measured above 30 came out 18 to 110% too high. The inverse capacitance failed its check, and in trials on about 40 stacks a thicker film, a tighter relaxation or an electrode's finer k-mesh moved it by up to 0.8 m²/F, but for one that then fell into another structure.", "errors_from_the_lines_bend_and_any_leak_alone": {"permittivity": 0.03, "inverse_capacitance_m2_per_F": 0.07}, "static_permittivity": 7.14, "inverse_interface_capacitance_m2_per_F": -1.7, "added_oxide_thickness_A": -0.6}, "with_frozen_ions": {"method": "r²SCAN+rVV10, on 6×4 k-points with 0.15 eV of Gaussian smearing. A charged sheet over the film draws in 3×10¹² electrons per cm², and the values come from a straight line through the potential's change in the film. The ions are frozen.", "program": "Our DFT code (PAW, 500 eV)", "known_error": "The permittivity was 5% too high on average, against 36 measured crystals. This inverse capacitance wasn't compared with measurements. A k-mesh twice as fine moved it by up to 0.3 m²/F on ten electrodes. VASP repeated it within 0.5 on five of the six stacks that had a value in both codes.", "errors_from_the_lines_bend_and_any_leak_alone": {"permittivity": 0.02, "inverse_capacitance_m2_per_F": 0.1}, "electronic_permittivity": 4.48, "inverse_interface_capacitance_m2_per_F": -1.5, "added_oxide_thickness_A": -0.5}, "bulk_crystal": {"method": "The dielectric response of the film's bulk crystal in r²SCAN+rVV10, along the film's normal, at 0 K and in a fixed cell", "program": "our DFT code", "known_error": "Against measurements, the electronic value was 5% too high on average (41 crystals). The static one was a median of 5% off (43), but up to 60% too high where a mode is soft, and over three times too high in rutile.", "pressure_at_this_lattice_GPa": -1.2, "static_permittivity": 6.94, "electronic_permittivity": 4.47}, "structure": {"about": "As relaxed above. The first 102 atoms are the film's.", "cell_in_the_plane_A": [[2.553, 3.611], [-5.106, 3.611]], "symbols": "B N B N B N B N B N B N B N B N B N B N B N B N B N B N B N B N B N B N B N B N B N B N B N B N B N B N B N B N B N B N B N B N B N B N B N B N B N B N B N B N B N B N B N B N B N B N B N B N B N B N B N Mo Mo Mo Mo Mo Mo Mo Mo Mo Mo Mo Mo Mo Mo Mo Mo Mo Mo Mo Mo", "positions_A": "-2.55 3.95 36.97; -3.83 3.28 37.18; -1.28 5.93 35.97; -2.55 5.05 35.94; -2.55 7.73 34.62; -1.28 6.83 34.63; -1.28 5.94 33.36; -2.55 5.03 33.36; -2.55 7.74 32.08; -3.83 3.23 32.08; -1.28 5.94 30.81; -2.55 5.03 30.81; -2.55 7.74 29.53; -1.28 6.84 29.53; -1.28 5.94 28.26; -2.55 5.03 28.26; -2.55 4.13 26.98; -1.28 6.84 26.98; -1.28 5.94 25.71; -2.55 5.03 25.71; -2.55 7.74 24.43; -1.28 6.84 24.43; -1.28 5.94 23.16; -2.55 5.03 23.16; -2.55 4.13 21.88; -3.83 3.23 21.89; -1.28 5.94 20.61; -2.55 5.03 20.61; -2.56 4.13 19.34; -1.28 6.84 19.34; -1.28 5.92 18.06; -2.56 5.05 18.05; -2.56 4.07 16.85; -3.82 3.23 16.85; -2.55 7.56 36.97; 1.28 3.28 37.18; -3.83 5.93 35.97; 0.00 1.44 35.94; 0.00 4.12 34.62; 1.28 3.22 34.63; -3.83 5.94 33.36; 0.00 1.42 33.36; 0.00 4.13 32.08; 1.28 3.23 32.08; -3.83 5.94 30.81; 0.00 1.42 30.81; 0.00 4.13 29.53; 1.28 3.23 29.53; -3.83 5.94 28.26; 0.00 1.42 28.26; -5.11 4.13 26.98; 1.28 3.23 26.98; -3.83 5.94 25.71; 0.00 1.42 25.71; 0.00 4.13 24.43; 1.28 3.23 24.43; -3.83 5.94 23.16; 0.00 1.42 23.16; -5.11 4.13 21.88; 1.28 3.23 21.88; -3.83 5.94 20.60; 0.00 1.42 20.61; -5.10 4.13 19.33; 1.28 3.23 19.32; -3.83 5.93 18.04; 0.00 1.43 18.05; -2.52 7.69 16.82; 1.28 3.25 16.75; 0.00 3.95 36.97; -1.28 3.28 37.18; -1.28 2.31 35.97; 0.00 5.05 35.94; -2.55 4.12 34.62; -1.28 3.22 34.63; -1.28 2.33 33.36; 0.00 5.03 33.36; -2.55 4.13 32.08; -1.28 3.23 32.08; -1.28 2.33 30.81; 0.00 5.03 30.81; -2.55 4.13 29.53; -1.28 3.23 29.53; -1.28 2.33 28.26; 0.00 5.03 28.26; 0.00 4.13 26.98; -1.28 3.23 26.98; -1.28 2.33 25.71; 0.00 5.03 25.71; -2.55 4.13 24.43; -1.28 3.23 24.43; -1.28 2.33 23.16; 0.00 5.03 23.16; 0.00 4.13 21.88; -1.28 3.23 21.88; -1.28 2.33 20.61; 0.00 5.03 20.61; 0.00 4.12 19.33; -1.28 3.23 19.33; -1.28 2.31 18.04; 0.00 5.04 18.05; -0.02 4.06 16.86; -1.29 3.26 16.85; -3.85 5.36 6.00; -0.02 2.65 8.15; -3.85 5.35 10.40; -0.01 2.65 12.63; -3.92 5.41 14.89; 1.26 4.45 6.00; -0.02 5.36 8.15; 1.26 4.46 10.39; -0.02 5.35 12.60; 1.31 4.41 14.85; -1.30 3.55 6.00; -2.57 4.45 8.15; -1.30 3.55 10.38; -2.59 4.45 12.61; -1.30 3.58 14.77; -1.30 6.26 6.00; -2.57 7.16 8.15; -1.30 6.26 10.38; 2.55 3.54 12.64; -1.29 6.21 14.81"}, "run_times": ["structure search with the learned potential PET-MAD and D3 (122 atoms): 370 s on 16 vCPUs (AMD EPYC).", "r²SCAN+rVV10 relaxation of the stack in our DFT code (122 atoms): 789 s on 16 vCPUs (Intel Xeon).", "r²SCAN+rVV10 gating of the stack with frozen ions in our DFT code (122 atoms): 386 s on 16 vCPUs (AMD EPYC).", "r²SCAN+rVV10 gating of the stack with relaxed ions in our DFT code (122 atoms): 689 s on 32 vCPUs (AMD EPYC).", "r²SCAN+rVV10 dielectric response of the bulk crystal in our DFT code (2 atoms): 13 s on 16 vCPUs (AMD EPYC)."]}